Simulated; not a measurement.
{"formula": "Ti(SeO3)2", "space_group": "R3", "property": "refractive index and optical absorption", "method": {"name": "r²SCAN+rVV10 by independent particles, moved to HSE06's gap, without excitons, local fields, phonons or spin–orbit coupling", "program": "dft", "known_error": "In our tests on 54 crystals with direct gaps over 1.2 eV, it missed the refractive index measured below the gap by 3% on average, while Abbe numbers were about a quarter too high, and absorption near the edge was often only half the measured."}, "notes": ["Local fields would lower the index and the absorption most for light polarised perpendicular to its layers. In our tests on four layered semiconductors, that index less the one within the layers was 0.2 to 0.6 too high, so a large birefringence may be half the real one, and a small one many times too small or of the wrong sign.", "The onsets share the error of HSE06's gap. In our tests on 25 oxides of early transition metals to which it gave 2 to 4 eV, HSE06 missed the measured gap, mostly an edge of absorption, by 0.4 eV on average, and was usually too wide.", "Coordinates of k are in the reciprocal axes of the conventional cell.", "The remaining notes are on the crystal's structure and ground state.", "The gap in r²SCAN+rVV10 is typically 20 to 30% too narrow, by our tests."], "structure": {"cell": {"a": 4.898, "c": 18.217}, "sites": [["Ti", "3a", 0, 0, 0], ["Se", "3a", 0, 0, 0.2298], ["Se", "3a", 0, 0, 0.4374], ["O", "9b", -0.0028, 0.6295, 0.6025], ["O", "9b", -0.0026, 0.3684, 0.7314]], "relaxed_in": "r²SCAN+rVV10", "starting_structure": "a calculated one from the Alexandria database"}, "values": {"refractive_index_at_long_wavelengths": 2.03, "electronic_permittivity": 4.13, "refractive_index_at_589_nm": 2.1, "refractive_index_at_589_nm_by_polarisation": {"across c": 2.17, "along c": 1.96}, "birefringence_at_long_wavelengths": 0.189, "birefringence_at_589_nm": 0.209, "abbe_number": 21, "onset_of_direct_absorption_at_1_per_μm_eV": 4.15, "onset_above_band_gap_eV": 0.36, "onset_of_direct_absorption_at_10_per_μm_eV": 4.4, "direct_absorption_at_589_nm_per_μm": 0, "efficiency_of_an_ideal_solar_cell_0.5_μm_thick_by_direct_absorption_percent": 0.0}, "ground_state": {"method": "r²SCAN+rVV10", "program": "dft", "energy_above_hull_meV_per_atom": 64, "magnetic_order": "none"}, "notes_on_the_results": {"notes": ["Every transition is moved up by 1.12 eV, which makes the least direct gap 4.11 eV, as in HSE06. The band gap in HSE06 is 3.79 eV, and without phonons nothing is absorbed between the two.", "The transition across r²SCAN+rVV10's least direct gap, at the zone-boundary point k = (0, 0, 1.5), is weak: its Kane energy 2|p|²/m is 0.10 eV, as a mean over polarisations (0.15 across c and 0.00 along c). That is summed over the 2 transitions within about 0.03 eV of the lowest. The first transition at that point whose mean Kane energy is 1 eV or more lies 1.20 eV higher.", "The polarisations' onsets lie close together: their spread, from where one reaches 1 per μm to where all do, is 0.02 eV.", "Up to 11 eV, the mean ε₂, smoothed by 0.1 eV, has 5 peaks, of which the lowest in energy and the most prominent are 2.8 at 4.5 eV, 4.8 at 5.4 eV, 4.7 at 6.6 eV and 4.2 at 7.8 eV.", "The remaining notes are on the crystal's structure and ground state.", "The crystal lies 64 meV per atom above another structure of this formula, a measured one (COD 1530271) in space group P2_1/c."]}, "run_times": {"this_property": ["HSE06 single point with band energies (9 atoms, 81 k-points, bands at 4 k-points): 17 s on 16 vCPUs (AMD EPYC).", "r²SCAN+rVV10 single point with independent-particle optics (9 atoms, 196 k-points, 73 bands, k·p interpolation between the k-points): 33 s on 4 vCPUs (AMD EPYC).", "r²SCAN+rVV10 single point with independent-particle optics (9 atoms, 196 k-points, 1 k-point for the optics, 20 empty bands): 26 s on 4 vCPUs (AMD EPYC).", "Together these used 8.5 vCPU-minutes."]}}